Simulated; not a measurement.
{"formula": "K2Zr(BO3)2", "space_group": "R-3m", "property": "point defect", "of": {"defect": "O vacancy"}, "method": {"name": "r²SCAN supercell at one k-point, searched from several starting structures in PBEsol, corrected for its size, and set against HSE06's band edges", "program": "VASP 6.6.1, with our DFT code for the band edges and the permittivity, and pydefect 0.10.1 for the correction", "known_error": "Seven anion vacancies' levels were 0.6 eV from measured ones on average; formation energies were 0.5 eV off for Schottky and Frenkel pairs, nearly all in halides, and a like calculation of neutral oxygen vacancies was 0.8 eV off."}, "notes": ["Charges from +2 to −2 were calculated, in a supercell of 66 atoms whose images lie 10.0 Å apart. There, at one mean-value k-point, away from Γ, VASP relaxed eight defect structures with PBEsol, and then, with r²SCAN, the best at each charge that the defect held. A relaxation stops, often at its first step in the second functional, once it is predicted to gain under 4 meV more in the first or 8 meV in the second, and that gain is counted. One that runs out of steps may have up to 50 meV left. The size correction (after Kumagai and Oba) uses a static permittivity of 7.7 to 9.7 by axis.", "The remaining notes are on the crystal's structure and ground state.", "The gap in r²SCAN is typically 20 to 30% too narrow, by our tests."], "caution": "Some of these results are doubtful; see the notes after them.", "structure": {"cell": {"a": 5.297, "c": 17.456}, "sites": [["K", "6c", 0, 0, 0.21], ["Zr", "3a", 0, 0, 0], ["B", "6c", 0, 0, 0.404], ["O", "18h", 0.15, 0.85, 0.5955]], "relaxed_in": "r²SCAN", "starting_structure": "a measured one from the Crystallography Open Database"}, "values": {"host_band_gap_eV": 5.3, "stable_charges": [2, 1, 0, -1], "transition_levels": [{"charges": "+2/+1", "above_valence_band_eV": 2.76, "below_conduction_band_eV": 2.54}, {"charges": "+1/0", "above_valence_band_eV": 3.03, "below_conduction_band_eV": 2.27}, {"charges": "0/-1", "above_valence_band_eV": 4.92, "below_conduction_band_eV": 0.38}], "formation_energy_with_fermi_level_at_valence_band_top_eV": {"+2": -3.7, "+1": -0.94, "0": 2.09, "-1": 7.01, "-2": 12.64}, "formation_energy_with_fermi_level_in_mid_gap_eV": 1.59, "growth_for_these_energies": {"favours_the_defect": "most", "chemical_potentials_from_elements_at_0_K_eV": {"O": -4.67}, "in_equilibrium_with": ["solid ZrB₂ from the Materials Project", "solid K₄B₂O₅ (structure by analogy)", "solid K₄Zr₅O₁₂ from the Materials Project"]}, "opposite_growth": {"chemical_potentials_from_elements_at_0_K_eV": {"O": -1.1}, "in_equilibrium_with": ["O₂ gas at 1000 K and 1 bar"], "adds_to_formation_energy_eV": 3.57}, "unpaired_electrons": {"+2": 0, "+1": 1, "0": 0, "-1": 1}, "capture_of_a_carrier": {"charge_before": 1, "captures": "hole", "zero_phonon_line_eV": 2.76, "relaxation_energy_eV": 2.13, "mean_phonon_energy_meV": 82, "huang_rhys_factor": 25.9, "classical_barrier_to_nonradiative_capture_eV": 0.05, "emission_peak_if_radiative_eV": null, "emission_width_at_300_K_eV": null}}, "ground_state": {"method": "r²SCAN", "program": "our DFT code", "energy_above_hull_meV_per_atom": 0, "magnetic_order": "none"}, "notes_on_the_results": {"notes": ["Aligned by the mean electrostatic potential, HSE06's valence-band top lies 0.81 eV below r²SCAN's, and its conduction-band bottom 0.35 eV above r²SCAN's, whose gap is 4.13 eV with the supercell's settings. Unless it is said below, a deep level stays put while those edges move, so its depth changes by that edge's shift.", "At a charge of +2, its nearest B (at first 1.38 Å away) moves about 0.5 Å outwards. At a charge of +1, with one unpaired electron and 40% of the atoms' spin on one B, its nearest B (at first 1.38 Å away) moves about 0.05 Å outwards. At a charge of 0, its nearest B (at first 1.38 Å away) moves about 0.25 Å inwards. At a charge of −1, with one unpaired electron and 60% of the atoms' spin on one Zr, its nearest B (at first 1.38 Å away) moves about 0.3 Å inwards.", "At a charge of +1 the defect can capture a hole from the valence-band top, which frees 2.76 eV. The atoms then move, by 2.8 amu^½ Å in mass-weighted distance, and give 2.13 eV to phonons, so the emission peaks at 0.63 eV. Of that relaxation, 0.46 eV is the correction for the cell's size, mostly for the ions' polarisation beyond it. The motion and its forces are only those within the cell. By the forces that set off that motion, the phonons' mean energy is 82 meV, and so the Huang–Rhys factor is 26. That makes the band 0.98 eV wide at half its height in the cold, and 1.03 eV at 300 K. The two states' parabolas cross 0.05 eV up, which is the classical barrier to capture without light. Any error in HSE06's gap passes into these energies. Stiff modes rule the phonons' mean energy, so the Huang–Rhys factor is a lower bound. By these energies so much of what the capture frees goes to phonons that it would hardly give light, so its peak and width are only for information. The hole is taken from its band's edge, though by this method it first traps itself in this crystal, by 0.45 eV, which would lower the zero-phonon line by as much. In our tests in GaN, this method's emission peaks were 0.15 to 0.9 eV too low.", "O₂ is taken as no richer than at 1000 K and 1 bar, and all else is at 0 K. With the Fermi level less than 1.85 eV above the valence-band top its energy is below zero, so it would form until it had pushed the Fermi level back.", "By this method, the last electron at a charge of −1 is bound hardly more deeply, if at all, than one that traps itself in the perfect crystal, which gains 0.34 eV with its self-interaction avoided. So it may belong or pass to the host, and that charge may not be stable. HSE06 often makes so wide a gap too narrow, by a few tenths of an eV or, in the widest, by over 2 eV, so levels may lie further from one edge or both than is given, and one just inside the true gap may be missed. The edges' error also passes into the formation energies of charged states, and of those with a shallow or localised carrier."]}, "run_times": {"this_property": ["Our DFT code, r²SCAN single point (11 atoms, 108 k-points): 6 s on 4 vCPUs (Intel Xeon).", "Our DFT code, HSE06 single point with band energies (11 atoms, 50 k-points, bands at 1 k-point): 9 s on 16 vCPUs (AMD EPYC).", "Our DFT code, r²SCAN single point with band energies (11 atoms, 196 k-points, bands at 4 k-points): 6 s on 4 vCPUs (Intel Xeon).", "Our DFT code, r²SCAN DFPT Γ-point phonons, permittivity and Born charges with their ground state (11 atoms, 108 k-points, further k-points of its own for the field's response): 14 s on 16 vCPUs (Intel Xeon).", "pydefect, finite-size charge corrections, 13 runs: 1 to 3 s each on 4 vCPUs (AMD EPYC), summing to 26 s.", "Its runs, timed or not, include those on the perfect crystal, and any on an element, but not those behind its hull of competing phases."]}}